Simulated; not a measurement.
{"title": "Selective deposition: Si(NCO)₄ [tetrakis(isocyanato)silane] on a layer of the inhibitor SiMe₃(NMe₂) [(dimethylamino)trimethylsilane] on bare Mo(110)", "layer": {"each_molecule_binds_by": "SiMe₃(NMe₂) → SiC₅H₁₄N* + ½ H₂", "molecules_in_the_full_cell": 3, "molecules_per_nm2": 2.0, "note": "The layer is taken as given here, whether or not it would form and last at a process's temperature."}, "notation": "A star marks what is bound to the surface, and an inhibitor's group is written as its formula in square brackets.", "series": [{"series": "Selective deposition: Si(NCO)₄ [tetrakis(isocyanato)silane] on a layer of SiMe₃(NMe₂) [(dimethylamino)trimethylsilane] on each surface", "what_changes": "the surface"}, {"series": "Selective deposition: each precursor on a layer of SiMe₃(NMe₂) [(dimethylamino)trimethylsilane] on bare Mo(110)", "what_changes": "the precursor"}, {"series": "Selective deposition: Si(NCO)₄ [tetrakis(isocyanato)silane] on a layer of each inhibitor on bare Mo(110)", "what_changes": "the inhibitor"}], "method": {"slab": "The slab was cut from the bulk crystal, with 4 atomic layers. The lowest 2 are held at the bulk's places. Its pattern was then repeated in a wider cell. Learned potentials proposed the layer's packing. For this record DFT relaxed all but the 44 held atoms of the slab's 151 (Mo₈₈Si₃C₁₅H₄₂N₃), in a periodic cell of 12.96 by 13.34 Å at 117° (1.54 nm²) that is 30 Å high. Those atoms and that height are the full layer's.", "dft": "Plane-wave PAW DFT, with a cutoff of 540 eV (around which the plane waves fade out), a 2×2 mesh of k-points shifted from Γ by 0.5 and 0.5 of a step, Gaussian smearing of 0.2 eV and a dipole correction. Each gas is one molecule in a box, at the same cutoff. Structures were converged on r²SCAN+rVV10's own forces, to 0.05 eV/Å, or at worst 0.1, unless a doubt says otherwise, by our optimiser, in which a learned potential only chooses the next point. Each energy is then a single point with a search for lower electronic states, magnetic ones included. The values in optB88-vdW and rev-vdW-DF2 are such single points on r²SCAN+rVV10's structures, and not those methods' own minima or saddles.", "search": "The structures were proposed by the potential PET-MAD (PET-MAD-S 1.6, learned from r²SCAN without spin), with D3(BJ) added. For binding, the whole precursor was dropped on the layer from up to 32 starts, and the lowest were briefly annealed with the layer. A reaction's own start counts as bound too, unless the potential's way in to it has a hump that would hinder it. A lower start behind such a hump is noted, or listed as a reaction if it binds by over 1.8 eV. Each search's energies count from the lowest, in DFT, of a few forms of the layer alone, among them any lower one that it had itself made. These reactions were searched, unless a note says otherwise: the sort that is fastest on the clean face and up to two others, at the roomiest places that the layer leaves, and the likeliest of a few sorts of attack on the inhibitor. For each, the precursor was lowered into the layer from up to 32 starts, held with its bonds half made, and annealed. The lowest structures were climbed to saddles, or scanned along those bonds. Where the top was low, the precursor was also drawn back out by stages, to look for a higher point on its way in. DFT then converged the best path's top and its products, but didn't follow the path between them. A saddle has a negative curvature in DFT along the reacting bonds, and may have soft unstable motions besides. Where none was reached, the top is a structure that springs held, without the springs' energy, which can lie above or below the true saddle. Where the way in has a top too, the values are for the one whose free energy at 500 K is estimated to be higher, and each rate takes whichever is higher by its own method and temperature. A second learned potential also annealed some of the best structures, and its structure is used where DFT found that clearly lower. A lower pose or path, or another reaction altogether, may exist.", "states": "All of these are r²SCAN+rVV10's, unless a key names another method. An atom's number is its place in the cell, and a bonded neighbour is any atom within about 1.3 times the sum of the covalent radii, which at a saddle can be a mere contact. Energies count from the surface before the step, with any arriving gas far away. The dipole is the whole cell's, and is positive where its positive end is on top. The room above a site is the mean distance to the inhibitors' nearest heavy atom from points 1.5, 3 and 4.5 Å above it, each counted up to 6 Å. Positions are those of the precursor and the atoms that hold it, with the vacuum along +z.", "rates": "Rates are by transition-state theory, from each named method's energies on r²SCAN+rVV10's structures, with a value for each temperature. The spread is the range of the methods' logarithms. rev-vdW-DF2 and optB88-vdW are close kin, so their agreement shows little. Gases are ideal, with their translation, rigid rotation, symmetry number and spin. Estimated vibrations come from a rule of ours, which turns a gas's rigid motions into soft vibrations and is fitted to calculated ones, so their prefactors are only typical ones. On 919 calculated states, most of them outside that fit, it misses the free energy's thermal part by 12% on average (about 13-fold in a rate at 280 °C), and by far more with bulky ligands, so it's shifted to match a like calculated state where there is one. For a bulky precursor that is bonded or reacting on an insulator's layer, that shift instead comes from fits of ours to how tightly its structure is held, made on about 4,000 calculated states. With each face left out in turn, they miss those states' thermal part by 5% on average (about threefold in a rate at 250 °C). They're less sure in the most crowded states, and at a top that is no saddle. On a conductor's layer the same fits are used, and are less sure, since they were made on insulators. They're corrected there by half of their mean miss on the clean face, for that precursor or else for others. Every site is taken to cover 0.2 nm², to match the calculated one, to ignore its neighbours and to trap each molecule that strikes it while it's empty. Desorption follows from that by detailed balance. “At once” marks a constant over kT/h, about 10¹³ s⁻¹, where this theory fails and no spread is given. A reaction's rate is how fast an unreacted site is converted for good, if that were its only reaction. A product can fall back until its by-product leaves, or until a further step uses it up, which is assumed to take a second. Only the time that a site spends unreacted is counted, unless a reaction's note says otherwise, so a rate can exceed that step's. The rate includes the wait for a molecule, so it can't exceed the collisions, and methods that all reach that limit may still differ on the barrier. Tunnelling, other conformers and a weakly bound molecule's free gliding are left out, so the spread isn't the whole error. These are single steps on an ideal face, and not rates of growth. An unbonded top on the way in has a loose molecule's estimate, plus 0.14 eV at 500 K, which is the mean excess of six such tops' own vibrations on oxides."}, "known_errors": ["This method's transition states missed our check against measurements: r²SCAN+rVV10 put 18 of 19, mostly of small molecules on silicon and metals, lower against the gas than experiments do, and was off by 0.38 eV on average (76% of their mean size, or 3.7 decades in a rate at 250 °C), and rev-vdW-DF2 by 0.30 eV (59%). A second check judged r²SCAN+rVV10's mean errors by pass marks that we fixed beforehand. Its measurements are mostly of small molecules, and its desorptions mostly of weakly bound ones, near 200 K. The 55 free-energy barriers to desorption from metals were 22% off, mostly too high, which passes, but is no better than guessing one value for all (rev-vdW-DF2 was 30% off, mostly too low, and misses). Without Au and Ag r²SCAN+rVV10's error is 32%, which would miss. The 31 on bare oxides and graphite were 18% off, which passes (rev-vdW-DF2 was 29% off, and misses). The 20 prefactors of desorption were 1.5 decades off, mostly too high, which only just passes, but is no better than guessing one value for all. The 16 free-energy barriers to a first reaction on metals were 26% off, mostly too low, which misses (rev-vdW-DF2 was 26% off, mostly too low, and misses). The 14 free-energy barriers to a layer's decomposition on metals were 51% off, mostly too high, which misses, and is no better than guessing one value for all (rev-vdW-DF2 was 50% off, and misses). The worst was four times too high, in a perfect layer that left its fragments no free site, and 3 more layers gave no value. The 10 chances that a precursor reacts at a collision were 4.2 decades off, too high in 8, which misses, and is no better than guessing one value for all (rev-vdW-DF2 was 4.0 decades off, too high in 8, and misses). About half of those references are our estimates from the dose that saturates a face, whereas the calculation is for its best site. The 12 chances that H₂ or CH₄ reacts at a collision with a metal were 1.6 decades off, too high in 12, which passes (rev-vdW-DF2 was 1.0 decades off, too high in 10, and passes). The 43 full layers' densities were 27% off, which misses. On metals the outcome was right for 42 of 43 molecules that react on heating, and 18 of 27 that leave whole, which misses. Another 5 of its slowest cases hadn't ended. No rate was checked for a precursor of Mo, Ru or Hf, on a native oxide, or for any precursor on a layer.", "The layer is one packing in a small periodic cell, on an ideal slab, and a missing molecule repeats in every cell. A real layer has a range of gaps, and boundaries and dirt, and can spread aside to make room. A co-reactant can also change it, as by hydrolysing a silane's remaining ligands. So these numbers don't say whether a real film grows. No barrier in a layer has been checked against a measurement.", "Forty cases on layers were searched again, from another seed and with twice the effort. In r²SCAN+rVV10, 76 bound states moved by 0.06 eV on average (5% of the binding), and three were lower by 0.2 to 0.9 eV. 126 reactions' tops moved by 0.15 eV (13% of their mean distance from the gas's level): 12 were lower by 0.2 to 1.3 eV, and 14 higher by 0.2 to 1.0. So the fastest rate at 250 °C moved over a hundredfold on 17 of 75 faces. Both searches share their potentials and their rules for sites, and can miss the same path.", "Outside the rates, energies are electronic ones, extrapolated to no smearing, with no zero-point, thermal or entropy terms and no spin–orbit coupling. They hold for this slab and coverage, and the slab's size wasn't varied for this case.", "These are calculated steps on ideal slabs, and no forecast of whether or where a film grows, even where the methods agree. A rule that we built on such steps called 22 of 50 published cases of selective deposition rightly (44%), where always saying “no selectivity” gets 25."], "on_the_layer_with_one_molecule_missing": {"the_layer_alone": {"room_above_the_roomiest_site_Å": 4.4, "work_function_eV": 3.23, "dipole_e_Å": 1.4}, "binding": {"doubts": ["Some of these results are doubtful; see the notes after them."], "value": {"quantity": "adsorption energy of the whole precursor, which is negative where it binds", "eV": {"r²SCAN+rVV10": -5.28, "optB88-vdW": -4.64, "rev-vdW-DF2": -4.77}, "agreement": "The slab's 3 methods with dispersion agree on the sign, and span 0.64 eV, or 12% of r²SCAN+rVV10's value."}, "held_by": "bonding of its C to the face's Mo, bonding of its N to the face's Mo and bonding of its O to the face's Mo", "shortest_distances_Å": {"its C to the face's Mo": 2.04}, "height_of_its_Si_above_the_undisturbed_layer's_highest_heavy_atom_Å": -2.2, "bader_charge_of_the_bound_molecule_e": -3.71, "notes_on_the_results": {"doubts": ["It counts as whole here, but has taken so much charge from the surface that it has all but reacted."]}}, "reactions": [{"sort": "scission of its Si–NCO bond", "equation": "Si(NCO)₄ → Si(NCO)₃* + NCO*"}], "not_searched": ["No further reaction was searched, since in the learned potential the precursor reacts freely with the face itself."], "note_on_the_rates": "The bound precursor hardly leaves at these temperatures, so its metal is taken up however slowly it then reacts.", "rates": {"celsius": [150, 250, 350], "gas_pressure_Pa": 10, "log10_collisions_with_a_site_per_second": [4.3, 4.2, 4.2], "the_whole_molecule": {"vibrations": "estimated", "entropy_of_adsorption_J_per_mol_K_at_250_C_and_1_bar": -311, "desorption": {"log10_prefactor_per_second_at_250_C": 24.2, "arrhenius_activation_energy_eV_at_250_C": {"r²SCAN+rVV10": 5.31, "rev-vdW-DF2": 4.8, "optB88-vdW": 4.67}, "log10_rate_constant_per_second": {"r²SCAN+rVV10": [-39.0, -26.9, -18.7], "rev-vdW-DF2": [-33.0, -22.0, -14.6], "optB88-vdW": [-31.5, -20.8, -13.6], "spread": [7.5, 6.1, 5.1]}}, "log10_share_of_sites_taken_if_it_did_not_react": {"r²SCAN+rVV10": [0.0, 0.0, 0.0], "rev-vdW-DF2": [0.0, 0.0, 0.0], "optB88-vdW": [0.0, 0.0, 0.0], "spread": [0.0, 0.0, 0.0]}}, "reactions": [{"equation": "Si(NCO)₄ → Si(NCO)₃* + NCO*"}]}}, "run_times": ["annealing of the layer with the learned potential PET-MAD and D3(BJ), 2 runs (130 to 151 atoms): 316 to 1,218 s each on 16 vCPUs (AMD EPYC, Intel Xeon).", "search for the precursor's poses on the layer with the learned potential PET-MAD and D3(BJ), 2 runs (143 to 164 atoms): 730 to 864 s each on 16 vCPUs (AMD EPYC, Intel Xeon).", "search for the precursor's reaction in the layer with the learned potential PET-MAD and D3(BJ), 2 runs (143 to 164 atoms): 3,029 to 4,304 s each on 16 vCPUs (AMD EPYC, Intel Xeon).", "r²SCAN+rVV10 relaxation of a molecule in the DFT code, with the learned potential PET-MAD choosing the steps (13 atoms): 42 s on 8 vCPUs (AMD EPYC).", "r²SCAN+rVV10 single point of a molecule in the DFT code, with a search for lower electronic states (13 atoms): 39 s on 8 vCPUs (AMD EPYC).", "r²SCAN+rVV10 relaxation, with the learned potential PET-MAD choosing the steps, 10 runs (130 to 164 atoms): 107 to 2,431 s each on 16 vCPUs (AMD EPYC, Intel Xeon).", "anneals by molecular dynamics, and relaxations with a learned potential, and not DFT, 4 runs (143 to 164 atoms): 141 to 158 s each on one shared H100.", "r²SCAN+rVV10 single point, with a search for lower electronic states, 10 runs (130 to 164 atoms): 1,128 to 5,549 s each on 16 vCPUs (AMD EPYC, Intel Xeon).", "r²SCAN+rVV10 held relaxation, with the learned potential PET-MAD choosing the steps (164 atoms): 582 s on 16 vCPUs (Intel Xeon).", "r²SCAN+rVV10 search for a saddle in the DFT code, with the learned potential PET-MAD choosing the steps, 4 runs (143 to 164 atoms): 3,381 to 5,792 s each on 16 vCPUs (Intel Xeon).", "rev-vdW-DF2 single point, with a search for lower electronic states, 10 runs (130 to 164 atoms): 439 to 2,709 s each on 16 vCPUs (AMD EPYC, Intel Xeon).", "optB88-vdW single point, with a search for lower electronic states, 10 runs (130 to 164 atoms): 563 to 2,841 s each on 16 vCPUs (AMD EPYC, Intel Xeon).", "rev-vdW-DF2 single point of a molecule in the DFT code, with a search for lower electronic states (13 atoms): 60 s on 8 vCPUs (Intel Xeon).", "optB88-vdW single point of a molecule in the DFT code, with a search for lower electronic states (13 atoms): 60 s on 8 vCPUs (Intel Xeon)."]}